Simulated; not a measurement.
{"formula": "Ca5CrN5", "space_group": "C2/m", "property": "band gap under pressure", "method": {"name": "r²SCAN, from cells of slightly less and more volume with the shape and atoms relaxed, at 0 K", "program": "dft", "known_error": "In our tests of r²SCAN on nine mostly stiff crystals without moments, the gap's dE/d ln V was on average 1.0 eV from the measured one and its dE/dP 7 meV per GPa, though a soft crystal's error per GPa can be many times that."}, "caution": "Some of these results are doubtful; see the notes after them.", "values": {"gap_slope_with_pressure_meV_per_GPa": 9.0, "gap_slope_with_log_volume_eV": -0.53, "least_direct_gap_slope_with_log_volume_eV": -0.86, "hydrostatic_bulk_modulus_GPa": 58.3}, "structure": {"cell": {"a": 9.488, "b": 10.662, "c": 8.393, "beta": 110.95}, "sites": [["Ca", "4i", 0.0768, 0, 0.1954], ["Ca", "4i", 0.3351, 0, 0.0071], ["Ca", "4i", 0.3923, 0, 0.6109], ["Ca", "8j", 0.1724, 0.2722, 0.7578], ["Cr", "4g", 0, 0.2436, 0], ["N", "4i", 0.3399, 0, 0.315], ["N", "8j", 0.0745, 0.3372, 0.1796], ["N", "8j", 0.1365, 0.1455, 0.9791]], "relaxed_in": "r²SCAN", "starting_structure": "a guess, made by putting other elements into another crystal's structure, and relaxing or resizing it with learned potentials"}, "ground_state": {"method": "r²SCAN", "program": "dft", "energy_above_hull_meV_per_atom": 24, "band_gap_eV": 0.32, "magnetic_order": "none"}, "notes_on_the_results": {"notes": ["With 1% less and more volume (steps of 0.01 in ln V), and the shape and atoms relaxed, the pressure changes by +0.59 and −0.57 GPa, which is a bulk modulus of 58.3 GPa. Each 1% of volume changes a by 0.34%, b by 0.21% and c by 0.48%, and the angles too.", "The r²SCAN gap changes by +5 meV when squeezed and by −5 meV when stretched, so dE/d ln V is −0.53 eV and dE/dP is 9.0 meV per GPa.", "The least direct gap changes by +9 meV when squeezed and by −8 meV when stretched, so its dE/d ln V is −0.86 eV and its dE/dP is 14.8 meV per GPa.", "A slope of under 1 eV in the volume is within the method's error, so even its sign is unsure.", "The remaining notes are on the crystal's structure and ground state.", "Another structure of this formula, one built by analogy with a form of Ca₅VN₅, in space group Pbcm, lies 15 meV per atom below the crystal.", "In r²SCAN, a gap as narrow as this crystal's is often half the real one, or less."]}, "run_times": {"this_property": ["r²SCAN relaxation in a fixed cell, 7 runs (22 atoms, 96 k-points): from 11 s (3 steps) to 32 s (5 steps) on 16 vCPUs, summing to 2.5 min.", "r²SCAN single point with band energies, 3 runs (22 atoms, 63 k-points, bands at 53 k-points): 9 to 17 s each on 16 vCPUs (AMD EPYC), summing to 39 s.", "Together these used 51 vCPU-minutes."]}}